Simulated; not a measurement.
{"formula": "Pb(OH)Br", "space_group": "Pnma", "property": "elastic stiffness", "method": {"name": "r²SCAN, from the stresses under strains of about 1% with the atoms relaxed, at 0 K", "program": "dft", "known_error": "In our tests of r²SCAN on semiconductors and insulators without moments, the bulk modulus was typically 6% from the measured one (167 crystals), and the shear modulus 4%, mostly too high (57)."}, "notes": ["The constants are the independent ones, in Voigt's notation, with x along a and y in the plane of a and b.", "The first three moduli are a polycrystal's, as Hill's means of Reuss's and Voigt's bounds, and they give the sound speeds and the Debye temperature. The hydrostatic bulk modulus is a single crystal's, in the limit of zero pressure. The minimum conductivity is Cahill's estimate of what vibrations alone would carry in the same solid fully disordered, at high temperature, and isn't the crystal's.", "An elastically stable crystal can still have unstable vibrations.", "The values leave out spin–orbit coupling.", "The remaining notes are on the crystal's structure and ground state.", "The gap in r²SCAN is typically 20 to 30% too narrow, by our tests.", "With spin–orbit coupling a gap in r²SCAN is usually too narrow, so it needn't be nearer the real one than the gap without."], "values": {"bulk_modulus_GPa": 30.2, "shear_modulus_GPa": 11.9, "young_modulus_GPa": 31.7, "poisson_ratio": 0.33, "elastically_stable": true, "elastic_constants_GPa": {"C11": 45.5, "C12": 23.0, "C13": 20.4, "C22": 55.9, "C23": 19.9, "C33": 45.4, "C44": 9.1, "C55": 11.4, "C66": 12.4}, "density_g_per_cm3": 6.55, "hydrostatic_bulk_modulus_GPa": 30.1, "bulk_modulus_bounds_GPa": [30.1, 30.4], "shear_modulus_bounds_GPa": [11.7, 12.1], "universal_anisotropy_index": 0.18, "bulk_over_shear_modulus": 2.53, "young_moduli_along_x_y_z_GPa": [32.1, 41.7, 34.2], "linear_compressibilities_along_x_y_z_per_TPa": [11.9, 8.35, 13.0], "longitudinal_sound_speed_km_per_s": 2.65, "transverse_sound_speed_km_per_s": 1.35, "mean_sound_speed_km_per_s": 1.51, "debye_temperature_K": 168, "minimum_lattice_thermal_conductivity_W_per_m_K": 0.41}, "measured": ["Measured: density 6.721 g/cm³ (rhombic (laurionite-type, bromolaurionite), single crystal, 292 K, printed as specific gravity)."], "structure": {"cell": {"a": 7.447, "b": 4.11, "c": 10.078}, "sites": [["Pb", "4c", 0.1954, 0.25, 0.0822], ["O", "4c", 0.3794, 0.25, 0.4612], ["H", "4c", 0.3018, 0.25, 0.3842], ["Br", "4c", 0.4418, 0.25, 0.8187]], "relaxed_in": "r²SCAN", "starting_structure": "a calculated one from the Materials Project"}, "ground_state": {"method": "r²SCAN", "program": "dft", "energy_above_hull_meV_per_atom": 0, "magnetic_order": "none"}, "run_times": {"this_property": ["r²SCAN relaxation in a fixed cell for the elastic constants, 7 runs (16 atoms, 60 k-points): from 5 s (1 step) to 22 s (6 steps) on 16 vCPUs, summing to 97 s."]}}